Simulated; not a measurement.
{"formula": "RbGdW2O8", "space_group": "C2/c", "property": "phonon spectrum", "method": {"name": "harmonic phonons by finite displacements in r²SCAN", "program": "The DFT code for the forces and phonopy 4.13 for the interpolation, with our own scripts for the force constants and sums", "known_error": "In our tests of r²SCAN on magnetic insulators, mostly with a U, the highest optical frequency at Γ, without any longitudinal shift, was typically 1% from the measured one and at worst 35% (17 crystals), and the entropy, which lacks the spins' part, up to 22% too low (4)."}, "notes": ["The force constants are from frozen waves at 6 distinct wavevectors, on a superlattice that is at least 15 Å across.", "The LO–TO splitting is from Born charges and ε∞ found by perturbation theory with PBEsol+U, on the crystal as relaxed in PBEsol+U, with a U of 6.2 eV on W, so the longitudinal modes and the highest frequency are less sure than the rest.", "The optical frequencies at Γ are without the shift of the longitudinal modes.", "The sums over the modes are given whether or not the crystal survives to each temperature, and leave out anharmonicity, thermal expansion and the spins' part.", "An instability between the calculated wavevectors could be missed, as could a weak one to a uniform strain.", "The Debye temperature is that of a Debye spectrum with the same mean frequency, and can lie far from the usual one, which rests on the sound waves.", "The dispersion's lines are in the reciprocal axes of the conventional cell, and run from Γ up to the wave that doubles the primitive cell. A point with * is interpolated, which is least sure for the lowest branches, and can make a real mode imaginary. At ζ = 0 the longitudinal modes have their shift for that direction.", "Wavevectors q are in the reciprocal axes of the conventional cell. After ≡ comes the shortest equivalent one.", "The values leave out spin–orbit coupling.", "The remaining notes are on the crystal's structure and ground state.", "In a wide-gap oxide of Ti, V, Nb, Ta, Mo or W, the gap in r²SCAN is typically 0 to 15% below the measured edge of absorption, by our tests.", "r²SCAN can choose the wrong magnetic order, or give one to a crystal that really has none."], "caution": "The crystal's structure or ground state is in some doubt; see the notes after the results.", "values": {"has_imaginary_modes": false, "highest_frequency_cm-1": 946, "optical_frequencies_at_gamma_cm-1": [70, 84, 85, 91, 92, 92, 96, 99, 100, 113, 115, 122, 125, 130, 139, 144, 160, 160, 172, 180, 180, 188, 204, 210, 215, 228, 234, 255, 264, 272, 278, 281, 299, 299, 308, 314, 323, 342, 342, 343, 365, 366, 374, 392, 399, 410, 412, 432, 436, 446, 449, 522, 526, 590, 608, 662, 665, 733, 737, 751, 757, 758, 765, 799, 825, 872, 898, 926, 939], "highest_longitudinal_frequency_at_gamma_cm-1": 940, "frequencies_at_zone_boundary_cm-1": {"q = (1, 0, 0) ≡ (0, 1, 0)": [42, 57, 77, 81, 84, 85, 89, 91, 99, 99, 108, 108, 114, 126, 132, 137, 137, 145, 147, 153, 162, 167, 185, 185, 191, 192, 196, 214, 237, 244, 252, 255, 263, 289, 298, 301, 310, 311, 315, 316, 333, 346, 346, 370, 376, 381, 392, 397, 409, 422, 428, 434, 434, 442, 523, 526, 603, 614, 655, 696, 714, 729, 736, 751, 778, 798, 802, 872, 876, 917, 940, 941], "q = (1/2, 1/2, 0)": [48, 56, 59, 77, 84, 90, 92, 93, 94, 99, 104, 105, 110, 114, 120, 131, 137, 140, 152, 155, 165, 170, 176, 187, 188, 196, 200, 214, 237, 239, 245, 264, 268, 279, 296, 299, 301, 310, 315, 320, 323, 331, 351, 372, 380, 390, 396, 403, 411, 419, 428, 436, 438, 452, 523, 527, 596, 661, 669, 673, 728, 738, 749, 757, 774, 778, 808, 844, 895, 905, 928, 946], "q = (1/2, 1/2, 1/2)": [56, 56, 66, 71, 82, 87, 91, 91, 97, 99, 102, 106, 114, 122, 123, 123, 127, 138, 144, 144, 155, 173, 178, 187, 201, 216, 216, 221, 230, 234, 246, 256, 269, 271, 282, 288, 289, 302, 313, 337, 345, 348, 363, 369, 382, 383, 406, 406, 410, 417, 418, 424, 446, 450, 523, 524, 598, 602, 666, 673, 724, 738, 756, 762, 791, 793, 823, 866, 902, 910, 920, 930], "q = (1, 0, 1/2)": [70, 70, 77, 77, 87, 87, 92, 92, 94, 94, 100, 100, 110, 110, 121, 121, 134, 134, 145, 145, 164, 164, 194, 194, 205, 205, 213, 213, 228, 228, 260, 260, 272, 272, 284, 284, 300, 300, 322, 322, 327, 327, 371, 371, 391, 391, 408, 408, 417, 417, 428, 428, 446, 446, 528, 528, 595, 595, 664, 664, 728, 728, 766, 766, 786, 786, 843, 843, 906, 906, 933, 933], "q = (0, 0, 1/2)": [71, 71, 73, 73, 80, 80, 85, 85, 96, 96, 109, 109, 110, 110, 124, 124, 129, 129, 151, 151, 165, 165, 171, 171, 204, 204, 218, 218, 233, 233, 248, 248, 272, 272, 277, 277, 293, 293, 324, 324, 339, 339, 361, 361, 397, 397, 406, 406, 418, 418, 425, 425, 441, 441, 525, 525, 631, 631, 685, 685, 725, 725, 759, 759, 787, 787, 832, 832, 902, 902, 924, 924]}, "dispersion_cm-1": {"(ζ, 0, 0)": {"ζ = 0": [0, 0, 0, 70, 84, 85, 91, 92, 92, 97, 99, 101, 113, 115, 122, 130, 139, 144, 149, 160, 162, 172, 180, 180, 188, 204, 210, 215, 228, 234, 255, 266, 272, 278, 281, 299, 299, 309, 314, 323, 341, 342, 343, 365, 374, 387, 393, 399, 412, 430, 436, 439, 446, 449, 522, 526, 608, 662, 665, 678, 733, 737, 751, 757, 765, 785, 799, 825, 898, 913, 926, 939], "ζ = 1/2*": [48, 52, 68, 79, 81, 85, 93, 94, 95, 98, 98, 106, 109, 114, 126, 127, 145, 145, 148, 149, 160, 174, 179, 182, 187, 197, 202, 214, 235, 239, 249, 264, 266, 279, 298, 300, 301, 306, 318, 318, 326, 330, 349, 372, 382, 386, 400, 404, 413, 428, 428, 433, 441, 443, 525, 527, 608, 645, 661, 688, 729, 731, 738, 758, 777, 783, 807, 845, 888, 916, 928, 945], "ζ = 1": [42, 57, 77, 81, 84, 85, 89, 91, 99, 99, 108, 108, 114, 126, 132, 137, 137, 145, 147, 153, 162, 167, 185, 185, 191, 192, 196, 214, 237, 244, 252, 255, 263, 289, 298, 301, 310, 311, 315, 316, 333, 346, 346, 370, 376, 381, 392, 397, 409, 422, 428, 434, 434, 442, 523, 526, 603, 614, 655, 696, 714, 729, 736, 751, 778, 798, 802, 872, 876, 917, 940, 941]}, "(0, ζ, 0)": {"ζ = 0": [0, 0, 0, 70, 84, 85, 91, 92, 92, 97, 99, 100, 113, 115, 122, 125, 130, 144, 147, 160, 160, 172, 180, 187, 204, 210, 215, 218, 228, 234, 255, 264, 272, 278, 284, 299, 299, 308, 314, 328, 341, 342, 343, 366, 367, 374, 393, 399, 410, 412, 432, 436, 446, 488, 522, 526, 590, 657, 662, 665, 733, 737, 751, 758, 765, 791, 799, 862, 872, 898, 939, 940], "ζ = 1/2*": [30, 39, 70, 75, 79, 84, 87, 93, 94, 94, 107, 108, 110, 118, 122, 128, 136, 144, 148, 152, 164, 175, 176, 189, 198, 202, 207, 213, 231, 245, 249, 257, 271, 280, 294, 297, 301, 312, 314, 328, 337, 343, 347, 367, 372, 377, 391, 397, 410, 417, 431, 433, 441, 463, 523, 525, 599, 623, 661, 686, 729, 738, 740, 754, 770, 795, 800, 868, 874, 907, 940, 940], "ζ = 1": [42, 57, 77, 81, 84, 85, 89, 91, 99, 99, 108, 108, 114, 126, 132, 137, 137, 145, 147, 153, 162, 167, 185, 185, 191, 192, 196, 214, 237, 244, 252, 255, 263, 289, 298, 301, 310, 311, 315, 316, 333, 346, 346, 370, 376, 381, 392, 397, 409, 422, 428, 434, 434, 442, 523, 526, 603, 614, 655, 696, 714, 729, 736, 751, 778, 798, 802, 872, 876, 917, 940, 941]}, "(0, 0, ζ)": {"ζ = 0": [0, 0, 0, 70, 84, 85, 91, 92, 92, 97, 99, 102, 113, 115, 122, 130, 132, 139, 144, 160, 162, 172, 180, 185, 188, 204, 210, 215, 228, 234, 255, 272, 277, 278, 281, 299, 300, 312, 314, 323, 341, 342, 343, 365, 374, 393, 399, 403, 412, 424, 434, 436, 446, 449, 522, 526, 608, 652, 662, 665, 737, 743, 751, 757, 765, 799, 810, 825, 898, 902, 926, 939], "ζ = 1/4*": [40, 40, 66, 72, 80, 86, 89, 90, 93, 94, 98, 103, 104, 111, 125, 126, 126, 143, 150, 154, 161, 175, 177, 179, 185, 212, 212, 218, 227, 237, 249, 263, 270, 284, 285, 290, 291, 292, 319, 326, 335, 345, 353, 367, 379, 399, 403, 405, 413, 421, 430, 431, 443, 444, 524, 524, 615, 646, 671, 676, 721, 747, 754, 757, 775, 795, 820, 828, 893, 912, 919, 935], "ζ = 1/2": [71, 71, 73, 73, 80, 80, 85, 85, 96, 96, 109, 109, 110, 110, 124, 124, 129, 129, 151, 151, 165, 165, 171, 171, 204, 204, 218, 218, 233, 233, 248, 248, 272, 272, 277, 277, 293, 293, 324, 324, 339, 339, 361, 361, 397, 397, 406, 406, 418, 418, 425, 425, 441, 441, 525, 525, 631, 631, 685, 685, 725, 725, 759, 759, 787, 787, 832, 832, 902, 902, 924, 924]}}, "density_of_states": {"bin_width_cm-1": 50, "percent_of_modes": [1, 13, 13, 8, 8, 9, 7, 6, 10, 1, 3, 1, 2, 3, 4, 4, 2, 2, 4]}, "mean_frequency_cm-1": 361, "mean_frequency_by_element_cm-1": {"Rb": 98, "Gd": 131, "W": 202, "O": 462}, "debye_temperature_of_the_mean_frequency_K": 692, "widest_gap_cm-1": 60, "branch_groups": [{"branches": 54, "range_cm-1": [0, 488], "kinetic_energy_percent": {"O": 57, "W": 20, "Gd": 11, "Rb": 11}}, {"branches": 2, "range_cm-1": [522, 529], "kinetic_energy_percent": {"O": 100}}, {"branches": 4, "range_cm-1": [589, 706], "kinetic_energy_percent": {"O": 94}}, {"branches": 12, "range_cm-1": [714, 946], "kinetic_energy_percent": {"O": 94}}], "zero_point_energy_meV_per_atom": 67.1, "vibrational_free_energy_meV_per_atom": {"50 K": 67, "100 K": 65, "200 K": 53, "298 K": 34, "600 K": -59, "1000 K": -238}, "vibrational_entropy_J_per_K_mol_atoms": {"50 K": 2.0, "100 K": 6.5, "200 K": 15.0, "298 K": 21.9, "600 K": 36.7, "1000 K": 48.8}, "isochoric_heat_capacity_J_per_K_mol_atoms": {"50 K": 4.1, "100 K": 9.2, "200 K": 15.5, "298 K": 18.9, "600 K": 22.9, "1000 K": 24.1}, "isochoric_specific_heat_at_298_K_J_per_g_K": 0.307, "mean_on_site_force_constant_N_per_m": {"Rb": 53, "Gd": 195, "W": 817, "O": 255}, "rms_displacement_along_one_axis_at_298_K_Å": {"Rb": 0.104, "Gd": 0.07, "W": 0.064, "O": 0.088}, "rms_displacement_along_one_axis_at_0_K_Å": {"Rb": 0.046, "Gd": 0.031, "W": 0.027, "O": 0.057}, "rms_displacement_by_axis_at_298_K_Å": {"Rb": {"a": 0.106, "b": 0.104, "c": 0.105}, "Gd": {"a": 0.079, "b": 0.064, "c": 0.069}, "W": {"a": 0.067, "b": 0.065, "c": 0.065}, "O": {"a": 0.092, "b": 0.088, "c": 0.089}}}, "structure": {"cell": {"a": 10.729, "b": 10.537, "c": 7.604, "beta": 130.53}, "sites": [["Rb", "4e", 0, 0.1977, 0.25], ["Gd", "4e", 0, 0.7726, 0.25], ["W", "8f", 0.1942, 0.499, 0.732], ["O", "8f", 0.0237, 0.3931, 0.9719], ["O", "8f", 0.1301, 0.0785, 0.6939], ["O", "8f", 0.1881, 0.4291, 0.4379], ["O", "8f", 0.2273, 0.1569, 0.1317]], "relaxed_in": "r²SCAN", "starting_structure": "a measured one from the Crystallography Open Database"}, "ground_state": {"method": "r²SCAN", "program": "dft", "energy_above_hull_meV_per_atom": 0, "magnetic_order": "antiferromagnetic", "kind_of_order_is_decided_in_this_method": false}, "notes_on_the_results": {"notes": ["The zone's boundary is listed only where a wave doubles the cell. The softest mode there has 56% of its kinetic energy on W, 25% on Gd and 17% on O, and moves the atoms mostly along a. O moves furthest.", "The forces are those of its calculated antiferromagnetic order at 0 K.", "The remaining notes are on the crystal's structure and ground state.", "Learned potentials relaxed some other structures of this formula and put them higher, and DFT didn't calculate them, so one may still be lower.", "The magnetic order is undecided, since the lowest states are too close to rank with confidence."]}, "run_times": {"this_property": ["r²SCAN single point, 168 runs (spin-polarised): from 29 s (24 atoms, 4×4×4 k-mesh) to 92 s (48 atoms, 32 k-points) on 16 vCPUs (AMD EPYC), summing to 2.8 h.", "PBEsol+U single point (24 atoms, 3×3×3 k-mesh, spin-polarised): 25 s on 4 vCPUs (AMD EPYC).", "PBEsol+U single point (24 atoms, 5×5×5 k-mesh, spin-polarised): 28 s on 16 vCPUs (AMD EPYC).", "PBEsol+U relaxation (24 atoms, 3×3×3 k-mesh, spin-polarised, 7 steps): 22 s on 16 vCPUs (AMD EPYC).", "PBEsol+U single point with band energies, 3 runs (24 atoms, 5×5×5 k-mesh, spin-polarised): from 35 s (bands at 15 k-points) to 44 s (bands at 75 k-points) on 16 vCPUs (AMD EPYC), summing to 1.9 min.", "PBEsol+U DFPT permittivity and Born charges with their ground state (24 atoms, 3×3×3 k-mesh, further k-points of its own for the field's response, spin-polarised): 57 s on 16 vCPUs (AMD EPYC).", "phonopy, phonon spectrum and thermal properties from given force constants (24 atoms): 8 s on 4 vCPUs (AMD EPYC).", "phonopy, phonon density of states from given force constants (24 atoms): 3 s on 4 vCPUs (AMD EPYC).", "phonopy, phonon dispersion from given force constants (24 atoms): 2 s on 4 vCPUs (AMD EPYC).", "Together these used 45 vCPU-hours."]}}